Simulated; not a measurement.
{"formula": "Pd12PtCu3", "space_group": "P4/mmm", "property": "magnetic ground state among collinear orders", "method": {"name": "r²SCAN", "program": "dft", "known_error": "On metals with no moment on V to Ni or in an f shell in our tests, it told rightly whether a magnet has a net moment or is an antiferromagnet in 4 of 7, gave moments to 7 of 18 that have no magnetic order, and made weak magnets' moments several times too large. Its competing phases and elements may have used any of our builds. Put on one zero, their energies agreed within 0.13 meV per atom in nine of ten, but about one magnetic run in fifty ended in another state."}, "notes": ["The moments are spins alone, and a site's is that within a sphere whose radius is about 0.4 of its atom's shortest bond.", "A label such as Pd1 counts that element's sites, in the structure's order.", "The values with spin–orbit coupling rest on a further run, with no atom moved and the spins started along c. All the others leave it out.", "The magnetic orders were compared without spin–orbit coupling, which is strong on Pt, and can change which is lowest."], "caution": "Some of these results are doubtful; see the notes after them.", "structure": {"cell": {"a": 3.862, "c": 15.409}, "sites": [["Pd", "1a", 0, 0, 0], ["Pd", "1b", 0, 0, 0.5], ["Pd", "2g", 0, 0, 0.2536], ["Pd", "4i", 0, 0.5, 0.1297], ["Pd", "4i", 0, 0.5, 0.3767], ["Pt", "1c", 0.5, 0.5, 0], ["Cu", "1d", 0.5, 0.5, 0.5], ["Cu", "2h", 0.5, 0.5, 0.2533]], "relaxed_in": "r²SCAN", "starting_structure": "a calculated one from the Alexandria database"}, "values": {"magnetic_order": "ferromagnetic", "kind_of_order_is_decided_in_this_method": false, "net_moment_μB_per_formula_unit": 2.83, "magnetisation_T": 0.14, "site_moments_μB": {"Pd1": 0.2, "Pd2": 0.13, "Pd3": 0.2, "Pd4": 0.29, "Pd5": 0.16, "Pt": 0.37}, "spin_polarisation_at_fermi_level_percent": -26, "with_spin_orbit": {"sizes_of_spin_moments_μB": {"Pd": {"from": 0.03, "to": 0.15}, "Pt": 0.2}, "net_spin_moment_μB_per_formula_unit": 1.27}, "without_it_on_the_same_k_points": {"sizes_of_spin_moments_μB": {"Pd": {"from": 0.07, "to": 0.26}, "Pt": 0.35}, "net_spin_moment_μB_per_formula_unit": 2.27}, "list_of_orders": [{"order": "parallel spins (0.2 μB on only 7/11 of the Pd)", "energy_meV_per_magnetic_atom": 0}, {"order": "another order (0.2 μB on only 7/11 of the Pd)", "energy_meV_per_magnetic_atom": 0.7}, {"order": "no moments", "energy_meV_per_magnetic_atom": 5.2}]}, "ground_state": {"method": "r²SCAN", "program": "dft", "energy_above_hull_meV_per_atom": 10}, "notes_on_the_results": {"notes": ["By their coarse meshes of k-points, the list's energies can be several meV off.", "The polarisation is averaged over about 0.1 eV, and is negative since it favours the minority spin.", "The magnetic order is undecided, since the lowest states are too close to rank with confidence. One of them has opposed spins and no net moment, and the values are for another. DFT often gives a metal weak moments that the real one lacks, so this one's may not be real.", "This is the lowest state found from 12 collinear starts. The list's distances and energies, per magnetic atom, are from rougher runs with fewer k-points, on the structure relaxed from parallel spins. With the two compared states relaxed and with the full k-points, the best other state lies 1.1 meV per magnetic atom higher. The atoms that count as magnetic here are 7/12 of the Pd and all of the Pt."]}}